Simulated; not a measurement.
{"material": "Si₀.₀₉₃₇₅Ge₀.₉₀₆₂₅/Al₀.₈₇₅Ga₀.₁₂₅As₀.₈₁₂₅P₀.₁₈₇₅ on Ge(110)", "family": "junctions between semiconductors of different families", "design": {"substrate": "Ge", "face": "110", "first": "Si0.09375Ge0.90625", "second": "Al0.875Ga0.125As0.8125P0.1875"}, "junction": "Si₀.₀₉₃₇₅Ge₀.₉₀₆₂₅/Al₀.₈₇₅Ga₀.₁₂₅As₀.₈₁₂₅P₀.₁₈₇₅ on Ge(110)", "substrate": "Ge", "face": "110", "method": "VASP. Each layer is strained to the substrate's lattice and relaxed in r²SCAN+rVV10. Its band edges are HSE06's, plus the shift that spin–orbit coupling gives the valence edge in r²SCAN. A superlattice of the two, relaxed in r²SCAN, lines them up. An alloy's conduction edge is the centre of its lowest unfolded valley. Its valence edge comes from the centre of its cell's three top levels, split again by the standard three-band formula, with its parents' calculated splitting under this strain and the cell's own strength of spin–orbit coupling.", "check_against_measurements": {"summary": "Against 14 measured junctions between families, the barrier for holes missed by 0.38 eV on average and by up to 0.75. Ten have germanium or its tin alloy as one side, six of them from one laboratory, and all ten steps came out too large in size. Only two join a III–V to a II–VI, and both came out about 0.2 eV too small. The other two, with silicon and copper chloride, came out 0.6 eV too small, and silicon-rich layers were left out of these rules after that was seen. Ten were measured on (001), where the offset depends on the interface's make-up, and all were calculated on (110). Barriers for electrons missed by 0.34 on average, their changes were no better than predicting none, and the gaps weren't scored.", "properties": {"barrier for holes": {"bar": "missed, with values 0.38 eV off on average against a bar of 0.34, though its error in a change is 0.17 where predicting no change has 0.49", "least_change_taken_as_resolved": "0.65 eV"}}, "failed": {"barrier for electrons": "an error in a change of 0.34 eV, against a bar of 0.17 and 0.33 for predicting no change"}}, "limits": "The atoms are at rest and the interfaces abrupt. Each layer is taken as coherent and uniform, whether or not it could be grown so. This method's gaps are mostly too small, by up to about 0.3 eV in cubic III–V compounds, 0.5 in cubic II–VI ones and 0.9 in ZnO, so it can close a narrow gap that is really open. Real interfaces between families mix and dope each other, which is left out. Against the centre of the top levels in cells of 256 atoms, in r²SCAN without spin–orbit coupling, an alloy's valence edge was mostly within 0.04 eV, but up to 0.12 too low in alloys of very unlike anions, whose highest, partly localised level lay up to 0.18 above it. The small cell also mixes the valleys, so the conduction edge can lie 0.3 eV above the cell's lowest level, and is then uncertain by about 0.1.", "definition": "A barrier is the step in energy that a carrier meets in passing from the first layer into the second, as the mean of the superlattice's two interfaces. For electrons it is the second layer's conduction edge less the first's, and for holes the first layer's valence edge less the second's.", "barriers_eV": {"HSE06": {"electrons": 0.03, "holes": 1.195}, "HSE06 with spin–orbit coupling": {"electrons": 0.03, "holes": 1.2}}, "alignment_as_calculated": "of type I, with both carriers in the first layer, though its smaller barrier is near enough to zero for the method's error to change the type", "first_layer": {"material": "Si0.09375Ge0.90625", "cell": "one special quasirandom structure of 32 atoms", "unstrained_a_by_Vegards_law_A": 5.63, "mean_strain_in_plane_percent": 0.36, "strain_along_growth_axis_percent": -0.21, "mean_tensile_stress_in_plane_GPa": 0.7, "mean_bond_lengths_A": {"Ge–Ge": 2.449, "Si–Ge": 2.413, "Si–Si": 2.373}, "band_gap_eV": {"HSE06": 0.825, "HSE06 with spin–orbit coupling": 0.749}, "HSE06_valleys_above_conduction_edge_eV": {"L": [0.02, 0.0, 0.06, 0.07], "Δ": [0.18, 0.18, 0.19], "Γ": [0.26], "X": [0.32, 0.34, 0.31]}, "splitting_of_top_two_valence_bands_from_its_parents_under_this_strain_eV": 0.029, "small_cells_own_highest_level_above_the_valence_edge_eV": 0.006, "structure_before_relaxing": {"cell_A": [[7.99, 0.0, 0.0], [0.0, 11.3, 0.0], [0.0, 0.0, 7.945]], "symbols": ["Si", "Si", "Ge", "Ge", "Ge", "Ge", "Si", "Ge", "Ge", "Ge", "Ge", "Ge", "Ge", "Ge", "Ge", "Ge", "Ge", "Ge", "Ge", "Ge", "Ge", "Ge", "Ge", "Ge", "Ge", "Ge", "Ge", "Ge", "Ge", "Ge", "Ge", "Ge"], "positions_A": [[0.0, 0.0, 0.993], [0.0, 1.412, 2.979], [1.998, 2.825, 2.979], [1.998, 4.238, 0.993], [0.0, 0.0, 4.966], [0.0, 1.412, 6.952], [1.998, 2.825, 6.952], [1.998, 4.238, 4.966], [0.0, 5.65, 0.993], [0.0, 7.062, 2.979], [1.998, 8.475, 2.979], [1.998, 9.888, 0.993], [0.0, 5.65, 4.966], [0.0, 7.062, 6.952], [1.998, 8.475, 6.952], [1.998, 9.888, 4.966], [3.995, 0.0, 0.993], [3.995, 1.412, 2.979], [5.993, 2.825, 2.979], [5.993, 4.238, 0.993], [3.995, 0.0, 4.966], [3.995, 1.412, 6.952], [5.993, 2.825, 6.952], [5.993, 4.238, 4.966], [3.995, 5.65, 0.993], [3.995, 7.062, 2.979], [5.993, 8.475, 2.979], [5.993, 9.888, 0.993], [3.995, 5.65, 4.966], [3.995, 7.062, 6.952], [5.993, 8.475, 6.952], [5.993, 9.888, 4.966]]}, "structure_after_relaxing": {"cell_A": [[7.99, 0.0, 0.0], [0.0, 11.3, 0.0], [0.0, 0.0, 7.946]], "symbols": ["Si", "Si", "Ge", "Ge", "Ge", "Ge", "Si", "Ge", "Ge", "Ge", "Ge", "Ge", "Ge", "Ge", "Ge", "Ge", "Ge", "Ge", "Ge", "Ge", "Ge", "Ge", "Ge", "Ge", "Ge", "Ge", "Ge", "Ge", "Ge", "Ge", "Ge", "Ge"], "positions_A": [[0.004, 0.025, 1.015], [0.001, 1.393, 2.954], [1.967, 2.795, 2.975], [1.994, 4.211, 0.97], [0.004, 0.026, 4.944], [0.027, 1.415, 6.98], [1.993, 2.818, 6.956], [1.989, 4.205, 4.988], [0.005, 5.642, 0.989], [0.005, 7.058, 2.98], [1.993, 8.479, 2.976], [1.966, 9.918, 0.998], [0.005, 5.641, 4.97], [-0.0, 7.065, 6.952], [1.988, 8.486, 6.957], [1.992, 9.895, 4.962], [3.99, 0.004, 0.99], [3.995, 1.415, 2.979], [6.024, 2.794, 2.975], [5.997, 4.234, 0.996], [3.99, 0.004, 4.97], [3.968, 1.437, 6.953], [5.997, 2.817, 6.956], [6.002, 4.227, 4.962], [3.991, 5.636, 0.993], [3.991, 7.064, 2.975], [5.997, 8.479, 2.976], [6.023, 9.924, 0.994], [3.991, 5.635, 4.966], [3.995, 7.071, 6.957], [6.002, 8.486, 6.957], [5.997, 9.902, 4.967]]}}, "second_layer": {"material": "Al0.875Ga0.125As0.8125P0.1875", "cell": "one special quasirandom structure of 32 atoms", "unstrained_a_by_Vegards_law_A": 5.625, "mean_strain_in_plane_percent": 0.44, "strain_along_growth_axis_percent": -0.27, "mean_tensile_stress_in_plane_GPa": 0.7, "mean_bond_lengths_A": {"Al–As": 2.452, "Al–P": 2.389, "Ga–As": 2.455, "Ga–P": 2.395}, "band_gap_eV": {"HSE06": 2.05, "HSE06 with spin–orbit coupling": 1.978}, "HSE06_valleys_above_conduction_edge_eV": {"X": [0.0, 0.0, 0.01], "Δ": [0.13, 0.12, 0.13], "L": [0.69, 0.7, 0.76, 0.77], "Γ": [0.75]}, "splitting_of_top_two_valence_bands_from_its_parents_under_this_strain_eV": 0.036, "small_cells_own_highest_level_above_the_valence_edge_eV": 0.005, "structure_before_relaxing": {"cell_A": [[7.99, 0.0, 0.0], [0.0, 11.3, 0.0], [0.0, 0.0, 7.934]], "symbols": ["Al", "As", "Al", "As", "Al", "P", "Al", "As", "Al", "As", "Al", "As", "Al", "P", "Al", "As", "Al", "As", "Al", "As", "Ga", "As", "Ga", "P", "Al", "As", "Al", "As", "Al", "As", "Al", "As"], "positions_A": [[0.0, 0.0, 0.992], [0.0, 1.412, 2.975], [1.998, 2.825, 2.975], [1.998, 4.238, 0.992], [0.0, 0.0, 4.959], [0.0, 1.412, 6.942], [1.998, 2.825, 6.942], [1.998, 4.238, 4.959], [0.0, 5.65, 0.992], [0.0, 7.062, 2.975], [1.998, 8.475, 2.975], [1.998, 9.888, 0.992], [0.0, 5.65, 4.959], [0.0, 7.062, 6.942], [1.998, 8.475, 6.942], [1.998, 9.888, 4.959], [3.995, 0.0, 0.992], [3.995, 1.412, 2.975], [5.993, 2.825, 2.975], [5.993, 4.238, 0.992], [3.995, 0.0, 4.959], [3.995, 1.412, 6.942], [5.993, 2.825, 6.942], [5.993, 4.238, 4.959], [3.995, 5.65, 0.992], [3.995, 7.062, 2.975], [5.993, 8.475, 2.975], [5.993, 9.888, 0.992], [3.995, 5.65, 4.959], [3.995, 7.062, 6.942], [5.993, 8.475, 6.942], [5.993, 9.888, 4.959]]}, "structure_after_relaxing": {"cell_A": [[7.99, 0.0, 0.0], [0.0, 11.3, 0.0], [0.0, 0.0, 7.933]], "symbols": ["Al", "As", "Al", "As", "Al", "P", "Al", "As", "Al", "As", "Al", "As", "Al", "P", "Al", "As", "Al", "As", "Al", "As", "Ga", "As", "Ga", "P", "Al", "As", "Al", "As", "Al", "As", "Al", "As"], "positions_A": [[-0.008, 0.045, 0.948], [-0.008, 1.425, 2.981], [1.989, 2.832, 2.979], [1.983, 4.239, 0.976], [-0.002, 0.039, 5.001], [-0.008, 1.428, 6.934], [1.953, 2.79, 6.936], [1.983, 4.244, 4.973], [-0.001, 5.681, 0.947], [-0.007, 7.05, 2.984], [1.99, 8.473, 2.98], [1.982, 9.891, 0.974], [-0.042, 5.644, 5.002], [-0.007, 7.053, 6.931], [1.956, 8.428, 6.934], [1.978, 9.891, 4.973], [4.004, -0.007, 0.985], [4.005, 1.428, 2.98], [6.003, 2.866, 3.022], [6.007, 4.239, 0.982], [3.997, -0.012, 4.968], [4.0, 1.428, 6.939], [6.032, 2.824, 6.903], [6.009, 4.24, 4.974], [3.996, 5.636, 0.981], [4.003, 7.051, 2.984], [6.0, 8.482, 2.974], [6.01, 9.89, 0.975], [4.039, 5.598, 4.969], [4.001, 7.056, 6.932], [6.034, 8.436, 6.941], [6.012, 9.889, 4.972]]}}, "superlattice_before_relaxing": {"cell_A": [[7.99, 0.0, 0.0], [0.0, 11.3, 0.0], [0.0, 0.0, 31.758]], "symbols": ["Si", "Si", "Ge", "Ge", "Ge", "Ge", "Si", "Ge", "Ge", "Ge", "Ge", "Ge", "Ge", "Ge", "Ge", "Ge", "Ge", "Ge", "Ge", "Ge", "Ge", "Ge", "Ge", "Ge", "Ge", "Ge", "Ge", "Ge", "Ge", "Ge", "Ge", "Ge", "Si", "Si", "Ge", "Ge", "Ge", "Ge", "Si", "Ge", "Ge", "Ge", "Ge", "Ge", "Ge", "Ge", "Ge", "Ge", "Ge", "Ge", "Ge", "Ge", "Ge", "Ge", "Ge", "Ge", "Ge", "Ge", "Ge", "Ge", "Ge", "Ge", "Ge", "Ge", "Al", "As", "Al", "As", "Al", "P", "Al", "As", "Al", "As", "Al", "As", "Al", "P", "Al", "As", "Al", "As", "Al", "As", "Ga", "As", "Ga", "P", "Al", "As", "Al", "As", "Al", "As", "Al", "As", "Al", "As", "Al", "As", "Al", "P", "Al", "As", "Al", "As", "Al", "As", "Al", "P", "Al", "As", "Al", "As", "Al", "As", "Ga", "As", "Ga", "P", "Al", "As", "Al", "As", "Al", "As", "Al", "As"], "positions_A": [[0.004, 0.025, 1.015], [0.001, 1.393, 2.954], [1.967, 2.795, 2.975], [1.994, 4.211, 0.97], [0.004, 0.026, 4.944], [0.027, 1.415, 6.98], [1.993, 2.818, 6.956], [1.989, 4.205, 4.988], [0.005, 5.642, 0.989], [0.005, 7.058, 2.98], [1.993, 8.479, 2.976], [1.966, 9.918, 0.998], [0.005, 5.641, 4.97], [7.99, 7.065, 6.952], [1.988, 8.486, 6.957], [1.992, 9.895, 4.962], [3.99, 0.004, 0.99], [3.995, 1.415, 2.979], [6.024, 2.794, 2.975], [5.997, 4.234, 0.996], [3.99, 0.004, 4.97], [3.968, 1.437, 6.953], [5.997, 2.817, 6.956], [6.002, 4.227, 4.962], [3.991, 5.636, 0.993], [3.991, 7.064, 2.975], [5.997, 8.479, 2.976], [6.023, 9.924, 0.994], [3.991, 5.635, 4.966], [3.995, 7.071, 6.957], [6.002, 8.486, 6.957], [5.997, 9.902, 4.967], [0.004, 0.025, 8.961], [0.001, 1.393, 10.9], [1.967, 2.795, 10.92], [1.994, 4.211, 8.916], [0.004, 0.026, 12.889], [0.027, 1.415, 14.925], [1.993, 2.818, 14.902], [1.989, 4.205, 12.934], [0.005, 5.642, 8.934], [0.005, 7.058, 10.925], [1.993, 8.479, 10.921], [1.966, 9.918, 8.944], [0.005, 5.641, 12.916], [7.99, 7.065, 14.898], [1.988, 8.486, 14.903], [1.992, 9.895, 12.908], [3.99, 0.004, 8.935], [3.995, 1.415, 10.925], [6.024, 2.794, 10.92], [5.997, 4.234, 8.942], [3.99, 0.004, 12.915], [3.968, 1.437, 14.899], [5.997, 2.817, 14.902], [6.002, 4.227, 12.907], [3.991, 5.636, 8.939], [3.991, 7.064, 10.921], [5.997, 8.479, 10.921], [6.023, 9.924, 8.939], [3.991, 5.635, 12.911], [3.995, 7.071, 14.902], [6.002, 8.486, 14.903], [5.997, 9.902, 12.912], [7.983, 0.045, 16.839], [7.982, 1.425, 18.872], [1.989, 2.832, 18.87], [1.983, 4.239, 16.867], [7.989, 0.039, 20.892], [7.982, 1.428, 22.826], [1.953, 2.79, 22.827], [1.983, 4.244, 20.864], [7.989, 5.681, 16.838], [7.983, 7.05, 18.875], [1.99, 8.473, 18.871], [1.982, 9.891, 16.865], [7.948, 5.644, 20.893], [7.983, 7.053, 22.823], [1.956, 8.428, 22.825], [1.978, 9.891, 20.864], [4.004, 11.293, 16.877], [4.005, 1.428, 18.871], [6.003, 2.866, 18.913], [6.007, 4.239, 16.873], [3.997, 11.288, 20.859], [4.0, 1.428, 22.83], [6.032, 2.824, 22.794], [6.009, 4.24, 20.866], [3.996, 5.636, 16.872], [4.003, 7.051, 18.875], [6.0, 8.482, 18.865], [6.01, 9.89, 16.867], [4.039, 5.598, 20.86], [4.001, 7.056, 22.823], [6.034, 8.436, 22.832], [6.012, 9.889, 20.863], [7.983, 0.045, 24.772], [7.982, 1.425, 26.805], [1.989, 2.832, 26.804], [1.983, 4.239, 24.8], [7.989, 0.039, 28.825], [7.982, 1.428, 30.759], [1.953, 2.79, 30.761], [1.983, 4.244, 28.797], [7.989, 5.681, 24.771], [7.983, 7.05, 26.808], [1.99, 8.473, 26.804], [1.982, 9.891, 24.799], [7.948, 5.644, 28.826], [7.983, 7.053, 30.756], [1.956, 8.428, 30.758], [1.978, 9.891, 28.797], [4.004, 11.293, 24.81], [4.005, 1.428, 26.804], [6.003, 2.866, 26.847], [6.007, 4.239, 24.806], [3.997, 11.288, 28.792], [4.0, 1.428, 30.763], [6.032, 2.824, 30.727], [6.009, 4.24, 28.799], [3.996, 5.636, 24.805], [4.003, 7.051, 26.808], [6.0, 8.482, 26.798], [6.01, 9.89, 24.8], [4.039, 5.598, 28.794], [4.001, 7.056, 30.756], [6.034, 8.436, 30.765], [6.012, 9.889, 28.797]]}, "superlattice_after_relaxing": {"cell_A": [[7.99, 0.0, 0.0], [0.0, 11.3, 0.0], [0.0, 0.0, 31.758]], "symbols": ["Si", "Si", "Ge", "Ge", "Ge", "Ge", "Si", "Ge", "Ge", "Ge", "Ge", "Ge", "Ge", "Ge", "Ge", "Ge", "Ge", "Ge", "Ge", "Ge", "Ge", "Ge", "Ge", "Ge", "Ge", "Ge", "Ge", "Ge", "Ge", "Ge", "Ge", "Ge", "Si", "Si", "Ge", "Ge", "Ge", "Ge", "Si", "Ge", "Ge", "Ge", "Ge", "Ge", "Ge", "Ge", "Ge", "Ge", "Ge", "Ge", "Ge", "Ge", "Ge", "Ge", "Ge", "Ge", "Ge", "Ge", "Ge", "Ge", "Ge", "Ge", "Ge", "Ge", "Al", "As", "Al", "As", "Al", "P", "Al", "As", "Al", "As", "Al", "As", "Al", "P", "Al", "As", "Al", "As", "Al", "As", "Ga", "As", "Ga", "P", "Al", "As", "Al", "As", "Al", "As", "Al", "As", "Al", "As", "Al", "As", "Al", "P", "Al", "As", "Al", "As", "Al", "As", "Al", "P", "Al", "As", "Al", "As", "Al", "As", "Ga", "As", "Ga", "P", "Al", "As", "Al", "As", "Al", "As", "Al", "As"], "positions_A": [[-0.004, 0.097, 0.992], [0.004, 1.486, 2.92], [1.961, 2.892, 2.981], [1.979, 4.249, 0.952], [0.005, 0.112, 4.908], [0.028, 1.505, 6.946], [1.992, 2.908, 6.957], [1.992, 4.289, 4.994], [0.004, 5.7, 0.985], [0.003, 7.165, 2.953], [1.99, 8.59, 2.956], [1.937, 9.951, 0.924], [0.006, 5.725, 4.936], [7.989, 7.152, 6.924], [1.988, 8.575, 6.95], [1.995, 9.983, 4.955], [4.001, -0.004, 1.005], [3.991, 1.502, 2.939], [6.028, 2.881, 2.96], [6.012, 4.26, 0.944], [3.989, 0.099, 4.945], [3.966, 1.529, 6.934], [5.997, 2.908, 6.946], [5.997, 4.315, 4.947], [3.992, 5.642, 1.032], [3.993, 7.167, 2.95], [6.001, 8.586, 2.975], [6.056, 9.947, 0.945], [3.988, 5.729, 4.942], [3.995, 7.16, 6.936], [6.001, 8.577, 6.953], [5.995, 9.994, 4.967], [0.004, 0.12, 8.929], [0.0, 1.483, 10.863], [1.964, 2.883, 10.918], [1.992, 4.3, 8.914], [0.004, 0.132, 12.852], [0.039, 1.467, 14.908], [1.996, 2.864, 14.853], [1.989, 4.303, 12.927], [0.004, 5.733, 8.913], [0.003, 7.147, 10.907], [1.992, 8.57, 10.919], [1.963, 10.01, 8.937], [0.005, 5.742, 12.904], [7.99, 7.094, 14.933], [1.994, 8.507, 14.843], [1.991, 10.0, 12.903], [3.991, 0.094, 8.916], [3.994, 1.504, 10.905], [6.025, 2.884, 10.92], [5.997, 4.324, 8.937], [3.99, 0.108, 12.903], [3.954, 1.471, 14.931], [5.992, 2.842, 14.859], [5.999, 4.328, 12.909], [3.989, 5.726, 8.918], [3.991, 7.156, 10.896], [5.997, 8.572, 10.918], [6.026, 10.016, 8.934], [3.988, 5.732, 12.882], [3.994, 7.094, 14.911], [5.995, 8.504, 14.834], [5.998, 10.007, 12.904], [7.994, -0.029, 16.878], [7.979, 1.343, 18.917], [1.994, 2.732, 18.876], [2.0, 4.163, 16.863], [7.988, -0.045, 20.928], [7.984, 1.343, 22.859], [1.953, 2.705, 22.83], [1.982, 4.161, 20.862], [7.989, 5.604, 16.889], [7.983, 6.961, 18.926], [1.995, 8.369, 18.896], [2.0, 9.834, 16.922], [7.948, 5.56, 20.933], [7.985, 6.971, 22.852], [1.955, 8.344, 22.835], [1.977, 9.807, 20.875], [3.991, 11.277, 16.889], [4.007, 1.344, 18.92], [5.998, 2.777, 18.946], [5.989, 4.188, 16.926], [3.998, 11.198, 20.893], [4.0, 1.345, 22.855], [6.035, 2.737, 22.81], [6.012, 4.157, 20.889], [3.995, 5.613, 16.874], [4.002, 6.959, 18.918], [5.996, 8.386, 18.869], [5.99, 9.849, 16.895], [4.04, 5.508, 20.894], [4.0, 6.974, 22.848], [6.035, 8.351, 22.838], [6.014, 9.802, 20.866], [7.984, -0.04, 24.804], [7.983, 1.343, 26.84], [1.99, 2.747, 26.802], [1.984, 4.155, 24.801], [7.987, -0.06, 28.854], [7.977, 1.343, 30.8], [1.945, 2.729, 30.777], [1.984, 4.156, 28.791], [7.99, 5.596, 24.792], [7.986, 6.97, 26.822], [1.992, 8.388, 26.799], [1.983, 9.81, 24.802], [7.948, 5.549, 28.827], [7.983, 6.986, 30.739], [1.941, 8.385, 30.77], [1.981, 9.806, 28.781], [4.004, 11.209, 24.828], [4.005, 1.347, 26.816], [6.003, 2.781, 26.845], [6.008, 4.158, 24.814], [3.999, 11.199, 28.799], [4.008, 1.381, 30.741], [6.043, 2.795, 30.754], [6.011, 4.154, 28.783], [3.996, 5.551, 24.826], [4.002, 6.967, 26.828], [6.001, 8.394, 26.793], [6.01, 9.808, 24.802], [4.042, 5.508, 28.811], [4.003, 7.012, 30.755], [6.05, 8.397, 30.786], [6.01, 9.801, 28.783]]}, "run_times": ["r²SCAN+rVV10 relaxation of a strained layer in VASP, 2 runs (32 atoms): 922 to 2,085 s each on 16 vCPUs (AMD EPYC).", "r²SCAN and HSE06 levels of a strained layer in VASP, 2 runs (32 atoms): 830 to 5,006 s each on 16 vCPUs (AMD EPYC).", "r²SCAN levels of a strained layer, without and with spin–orbit coupling, in VASP, 2 runs (32 atoms): 470 to 1,039 s each on 16 vCPUs (AMD EPYC).", "r²SCAN relaxation of the superlattice in VASP (128 atoms): 2,141 s on 60 vCPUs (AMD EPYC)."]}